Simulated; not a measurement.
{"formula": "CoSb3", "space_group": "Im-3", "property": "sound speeds, the Debye temperature, and rough estimates of the thermal conductivity", "method": {"name": "Christoffel's equation for sound, starting from the crystal as relaxed in PBE+U (U = 3.32 eV on Co)", "program": "dft", "run_in": "PBE+U", "by_quantity": ["Debye temperature, longitudinal speed of sound, transverse speed of sound: PBE+U, from the elastic constants"], "in_general": "The elastic constants, from strained cells in the ground state's own method, give the speeds and the Debye temperature. Cahill's model gives the conductivity of a glass, and Slack's formula a rough one for the crystal, with no scattering calculated and the anharmonicity guessed from Poisson's ratio. In our test on 51 measured crystals, with r²SCAN's elastic constants, Slack's was typically off by a factor of 2.6, either way. The ground state's own program gives the stresses. Our own scripts fit the elastic constants to them, and apply the published formulas."}, "values": {"longitudinal_sound_speed_of_a_polycrystal_in_km/s": 4.62, "shear_sound_speed_of_a_polycrystal_in_km/s": 2.77, "Debye_mean_of_the_sound_speeds_in_km/s": 3.05, "highest_sound_speed_in_any_direction_in_km/s": 4.9, "lowest_sound_speed_in_any_direction_in_km/s": 2.56, "acoustic_impedance_of_a_polycrystal_in_MRayl": 34.4, "Debye_temperature_from_the_elastic_constants_in_K": 317, "least_lattice_thermal_conductivity_at_300_K_by_Cahill's_model_in_W/(m_K)": 0.64, "lattice_thermal_conductivity_at_300_K_by_Slack's_formula_in_W/(m_K)": 8.8}, "structure": {"cell": {"a": 9.112}, "sites": [["Co", "8c", 0.25, 0.25, 0.25], ["Sb", "24g", 0, 0.1589, 0.3342]], "relaxed_in": "PBE+U (U = 3.32 eV on Co)", "starting_structure": "a measured one from the Crystallography Open Database"}, "notes_on_the_results": {"notes": ["Sound, from the elastic constants by the DFT code's PBE+U: in a polycrystal 4.62 km/s lengthwise and 2.77 in shear, from a bulk modulus of 83.2 GPa, a shear modulus of 57.1 GPa and a density of 7.45 g/cm³. Its acoustic impedance is 34.4 MRayl.", "The three waves' speeds in km/s are 4.90, 2.56 and 2.56 along a. Over all directions they range from 2.56 to 4.90.", "Debye temperature: 317 K, from a mean speed of 3.05 km/s, which is over the single crystal's directions and weights the slowest waves most.", "Cahill's model gives 0.64 W/(m K) at 300 K for the conductivity that its lattice would have as a glass, which is roughly the least that it could have.", "Slack's formula gives 8.8 W/(m K) at 300 K, for 16 atoms in the primitive cell and a Grüneisen parameter of 1.37, which is only guessed from Poisson's ratio, 0.22. No scattering of phonons was calculated."]}, "run_times": {"this_calculation": ["PBE+U relaxation in a fixed cell for the elastic constants, 2 runs (16 atoms, 9×9×9 k-mesh, 4 steps): 2.2 to 4.2 min each on 16 vCPUs (AMD EPYC)."]}}